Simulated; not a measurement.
{"material": "amorphous SiO₂/largely crystalline HfO₂ with an oxide layer of 50% V and 50% Y", "family": "dipole layers between amorphous silica and largely crystalline hafnia", "design": {"dopant": "V", "codopant": "Y", "share": 50}, "added_cations_1e14_per_cm2": {"V": 3.63, "Y": 3.63}, "method": "Learned potentials made this structure. NEP89 quenched the two films, and PET-MAD relaxed them, and then, with every mass set to 25 u, melted the middle of the stack at 5000 K, held it at 3200 K for 4.5 ps, cooled it to 1400 K in 9 ps and then to 100 K, and relaxed it. r²SCAN at 500 eV (PAW, Γ point, dipole correction) then relaxed it for up to 12 steps, towards 0.12 eV/Å. Atoms tagged 0 stayed where the potentials put them, and those tagged 2 moved as one body. The undoped stacks' and crystalline oxides' values were calculated beforehand in the DFT code, with the same PAW files. A threshold shift is the vacuum step of a blank, which is the same stack with a layer of HfO₂, less this stack's.", "check_against_measurements": "This method missed its check: for six elements, differences between mean shifts were 0.32 V off, where 0.25 was allowed and predicting no change gives 0.44. That supports a large change's direction, and not its size. The other quantities are unchecked. No measured shift was compared for V. Measured with Y alone, in other stacks: −0.14 V for 0.1 nm of its oxide, and −0.22 V for 0.7 nm (Zheng et al., IEEE Transactions on Electron Devices, 2022).", "limits": "There is no silicon channel, gate metal or fixed charge, and the layer was put at the interface by hand. The potentials have no explicit long-range electrostatics. PET-MAD's energies favour large dipoles more than r²SCAN's do, so it probably exaggerates differences between layers. The slab's free faces can set its gap. The melt's height is fixed by an assumed volume for each oxide, which the added thickness mostly repeats.", "note": "This is one small glass. Its step scatters from glass to glass by 0.6 to 1.2 V, depending on the layer, so only the mean of many is a prediction. A state's shares are as the DFT code divides it among the atoms, and another division would give other shares.", "zero_of_the_shifts": "The blank only adds HfO₂ to HfO₂, which should shift nothing, yet its vacuum step lies 0.26 ± 0.05 V from that of the stack with no layer, for an unknown cause. So the zero of these shifts is unsure by about that much, and those from the blank were mostly more negative than the measured ones. This layer's mean shift is negative from the blank and positive from the stack with no layer, so the calculation doesn't show which way it moves a threshold.", "threshold_shift_of_all_cells_V": {"mean": -0.261, "standard_error": 0.068, "cells": 127, "mean_from_the_stack_with_no_layer": 0.007}, "r2SCAN": {"vacuum_step_hafnia_less_silica_eV": -0.554, "slab_gap_eV": 1.847, "highest_filled_state_shares": {"O": 0.95, "Si": 0.0, "Hf": 0.04, "V": 0.0, "Y": 0.0}, "lowest_empty_state_shares": {"O": 0.27, "Si": 0.01, "Hf": 0.0, "V": 0.71, "Y": 0.01}, "threshold_shift_V": -0.971, "largest_force_left_eV_per_angstrom": 0.084, "dopants": {"V": {"effective_coordination_number": 3.95, "oxygen_bond_angstrom": 1.742, "share_of_its_oxygens_on_Si": 0.12, "share_of_its_oxygens_on_Hf": 0.53}, "Y": {"effective_coordination_number": 5.06, "oxygen_bond_angstrom": 2.26, "share_of_its_oxygens_on_Si": 0.16, "share_of_its_oxygens_on_Hf": 0.53}}, "Si_O_Si_bridges": 46, "oxygens_on_one_Si": 4, "O_O_bonds": 0}, "structure_from_the_learned_potentials": {"cell_angstrom": [10.5, 10.5, 30.0], "elements": "O Si Si O O O Si O O O O Si O Si Si O Si Si O O O Si Si O O O O O O O O O Si O O O Si Si O O O Si O O O O Si O Si O Si O O O O Si O O Si Si O O Si Si O O Si O Si O O O Hf O O Hf O O Hf O O O Hf Hf Hf O O Hf O O Hf O O Hf O O O Hf O O O O O O Hf Hf O O O O O O O O O O O Hf Hf O O O O O O Hf Hf O O Hf O O Hf Hf Hf O O O O Hf O Hf Hf Hf O V O O O O V Y O Y O O Y V O O O O O O O V O Y", "tags": "110111100111101011111011101101111001010000000011000001100111110010010000122122112221122122111222111111122111211212221221112122122211222221111221111111111111111111111111", "positions_angstrom": [[1.642, 2.707, 9.812], [1.746, 7.989, 9.546], [0.545, 3.571, 8.994], [0.768, 2.096, 12.256], [10.147, 4.283, 10.178], [8.494, 2.564, 12.337], [4.927, 2.488, 11.833], [4.433, 6.752, 5.407], [5.133, 9.379, 5.902], [8.311, 9.593, 10.591], [4.865, 5.48, 9.659], [8.722, 4.98, 10.459], [9.328, 0.22, 12.766], [8.955, 9.348, 7.043], [5.404, 10.153, 13.252], [5.259, 4.156, 5.462], [0.204, 7.765, 12.248], [8.358, 9.516, 12.218], [1.255, 8.536, 13.132], [5.184, 2.184, 10.238], [8.325, 5.082, 12.045], [8.358, 6.497, 8.297], [3.687, 9.878, 11.058], [5.986, 3.615, 12.37], [1.256, 8.148, 16.495], [4.256, 7.725, 7.844], [8.809, 6.47, 9.84], [0.074, 6.18, 12.677], [6.817, 6.023, 8.22], [5.268, 1.208, 12.762], [9.13, 8.155, 12.548], [6.867, 9.58, 12.83], [5.784, 0.834, 9.516], [9.848, 2.943, 8.019], [9.446, 10.3, 8.257], [4.076, 9.388, 12.564], [4.066, 5.213, 5.841], [2.084, 2.125, 11.271], [5.896, 3.523, 7.873], [5.955, 1.586, 5.947], [10.474, 4.151, 5.73], [6.244, 3.152, 6.327], [1.408, 8.662, 8.08], [2.59, 8.597, 5.839], [10.284, 9.016, 6.118], [8.441, 7.936, 7.617], [7.53, 3.785, 12.785], [9.761, 1.278, 10.395], [6.064, 0.06, 6.561], [7.864, 3.404, 6.14], [1.165, 8.214, 6.547], [2.559, 4.74, 5.393], [1.379, 4.453, 7.896], [7.365, 1.124, 9.401], [2.67, 0.631, 11.075], [1.242, 4.994, 6.344], [0.971, 6.608, 6.376], [2.421, 6.517, 9.323], [9.744, 1.579, 11.994], [8.738, 0.308, 9.61], [5.168, 10.169, 10.458], [7.379, 4.221, 9.897], [9.262, 3.897, 6.805], [3.867, 6.323, 8.634], [2.987, 8.771, 10.188], [5.434, 0.229, 8.061], [4.122, 8.143, 6.246], [0.548, 7.91, 10.629], [6.134, 4.733, 8.934], [9.126, 5.378, 7.447], [7.634, 10.082, 6.404], [3.843, 5.244, 7.44], [1.994, 2.116, 20.319], [5.606, 7.639, 22.79], [5.604, 10.362, 22.597], [0.62, 9.259, 18.031], [9.105, 7.638, 22.789], [7.357, 5.152, 24.552], [9.911, 1.859, 17.64], [7.036, 7.383, 18.261], [9.108, 10.362, 22.597], [0.355, 2.712, 24.602], [9.105, 3.859, 24.178], [9.17, 7.379, 20.238], [9.185, 3.943, 20.644], [3.854, 5.153, 24.552], [9.103, 2.388, 22.789], [5.461, 7.048, 19.87], [3.854, 7.961, 24.604], [7.355, 2.711, 24.607], [9.168, 0.222, 20.436], [6.884, 4.187, 17.327], [1.389, 2.386, 18.472], [9.107, 9.108, 24.18], [0.356, 7.961, 24.603], [0.356, 10.403, 24.554], [10.053, 3.798, 16.814], [2.067, 5.32, 20.356], [7.968, 9.072, 20.149], [1.74, 5.438, 15.862], [7.333, 6.735, 20.985], [6.227, 9.947, 18.467], [0.39, 1.144, 21.079], [0.354, 5.153, 24.552], [2.106, 3.858, 24.178], [2.66, 6.845, 17.273], [3.646, 6.602, 20.945], [3.97, 1.259, 20.952], [7.355, 10.401, 24.554], [2.173, 0.044, 19.35], [4.448, 9.014, 20.442], [9.107, 5.112, 22.594], [5.79, 2.158, 19.201], [2.106, 10.361, 22.597], [5.606, 5.113, 22.596], [5.606, 2.388, 22.791], [7.329, 0.926, 21.035], [5.606, 3.859, 24.179], [7.355, 6.524, 23.078], [5.505, 5.142, 19.537], [0.089, 9.086, 20.335], [0.392, 6.485, 21.0], [2.106, 2.387, 22.789], [3.332, 9.926, 16.705], [3.856, 2.712, 24.605], [3.855, 1.272, 23.08], [5.453, 3.616, 20.66], [7.356, 7.96, 24.606], [2.104, 5.112, 22.595], [2.106, 9.108, 24.179], [3.341, 3.698, 20.55], [9.259, 10.39, 18.363], [0.354, 6.523, 23.078], [5.606, 9.109, 24.18], [0.354, 1.273, 23.079], [2.105, 7.639, 22.787], [3.855, 10.402, 24.555], [9.482, 7.85, 18.199], [1.962, 7.925, 18.987], [2.385, 9.011, 20.573], [4.434, 7.346, 18.166], [7.354, 1.273, 23.08], [3.855, 6.524, 23.078], [5.606, 0.194, 20.322], [3.774, 7.404, 15.617], [6.444, 2.562, 17.502], [0.732, 3.751, 20.729], [7.344, 3.608, 21.145], [5.067, 2.162, 16.636], [5.047, 9.905, 14.76], [7.794, 9.034, 18.078], [8.455, 5.72, 17.298], [1.946, 2.739, 15.611], [2.618, 8.935, 14.772], [9.076, 5.408, 19.323], [9.202, 2.24, 19.483], [5.201, 8.827, 16.644], [0.916, 4.03, 15.688], [0.044, 4.05, 14.114], [0.684, 0.468, 16.861], [9.385, 6.249, 15.188], [3.354, 2.939, 11.934], [2.208, 5.297, 18.435], [7.627, 9.137, 16.452], [7.882, 4.369, 14.238], [9.48, 5.362, 13.816], [7.889, 1.767, 17.007], [2.864, 1.395, 17.121]]}, "structure_after_r2SCAN": {"cell_angstrom": [10.5, 10.5, 30.0], "elements": "O Si Si O O O Si O O O O Si O Si Si O Si Si O O O Si Si O O O O O O O O O Si O O O Si Si O O O Si O O O O Si O Si O Si O O O O Si O O Si Si O O Si Si O O Si O Si O O O Hf O O Hf O O Hf O O O Hf Hf Hf O O Hf O O Hf O O Hf O O O Hf O O O O O O Hf Hf O O O O O O O O O O O Hf Hf O O O O O O Hf Hf O O Hf O O Hf Hf Hf O O O O Hf O Hf Hf Hf O V O O O O V Y O Y O O Y V O O O O O O O V O Y", "tags": "110111100111101011111011101101111001010000000011000001100111110010010000122122112221122122111222111111122111211212221221112122122211222221111221111111111111111111111111", "positions_angstrom": [[1.687, 2.74, 9.808], [1.782, 8.024, 9.566], [0.545, 3.571, 8.994], [0.873, 2.131, 12.24], [10.152, 4.286, 10.171], [8.605, 2.6, 12.294], [5.031, 2.508, 11.86], [4.433, 6.752, 5.407], [5.133, 9.379, 5.902], [8.443, 9.593, 10.64], [4.862, 5.477, 9.654], [8.731, 4.997, 10.465], [9.456, 0.276, 12.78], [8.955, 9.348, 7.043], [5.523, 10.162, 13.264], [5.259, 4.156, 5.462], [0.361, 7.77, 12.344], [8.507, 9.546, 12.268], [1.479, 8.455, 13.223], [5.279, 2.194, 10.259], [8.387, 5.114, 12.054], [8.358, 6.497, 8.297], [3.765, 9.889, 11.078], [6.1, 3.617, 12.423], [1.695, 7.984, 16.596], [4.256, 7.725, 7.844], [8.826, 6.484, 9.834], [0.178, 6.17, 12.708], [6.817, 6.023, 8.22], [5.34, 1.217, 12.785], [9.306, 8.221, 12.663], [7.0, 9.622, 12.843], [5.834, 0.834, 9.514], [9.848, 2.943, 8.019], [9.446, 10.3, 8.257], [4.204, 9.386, 12.567], [4.066, 5.213, 5.841], [2.187, 2.17, 11.259], [5.896, 3.523, 7.873], [5.955, 1.586, 5.947], [10.474, 4.151, 5.73], [6.244, 3.152, 6.327], [1.408, 8.662, 8.08], [2.59, 8.597, 5.839], [10.284, 9.016, 6.118], [8.441, 7.936, 7.617], [7.659, 3.808, 12.805], [9.839, 1.291, 10.379], [6.064, 0.06, 6.561], [7.864, 3.404, 6.14], [1.165, 8.214, 6.547], [2.559, 4.74, 5.393], [1.379, 4.453, 7.896], [7.416, 1.087, 9.402], [2.776, 0.67, 11.093], [1.242, 4.994, 6.344], [0.971, 6.608, 6.376], [2.434, 6.544, 9.336], [9.853, 1.616, 11.976], [8.802, 0.304, 9.635], [5.242, 10.171, 10.461], [7.382, 4.244, 9.904], [9.262, 3.897, 6.805], [3.867, 6.323, 8.634], [3.035, 8.82, 10.176], [5.434, 0.229, 8.061], [4.122, 8.143, 6.246], [0.634, 7.957, 10.704], [6.134, 4.733, 8.934], [9.126, 5.378, 7.447], [7.634, 10.082, 6.404], [3.843, 5.244, 7.44], [2.528, 1.968, 20.404], [6.15, 7.494, 22.894], [6.149, 10.217, 22.7], [1.145, 9.149, 18.119], [9.65, 7.493, 22.892], [7.902, 5.007, 24.655], [10.405, 1.75, 17.742], [7.57, 7.238, 18.403], [9.652, 10.216, 22.7], [0.899, 2.566, 24.705], [9.65, 3.714, 24.282], [9.698, 7.259, 20.339], [9.732, 3.826, 20.761], [4.399, 5.008, 24.655], [9.648, 2.243, 22.892], [5.994, 6.963, 19.957], [4.399, 7.816, 24.707], [7.9, 2.566, 24.71], [9.697, 0.098, 20.539], [7.299, 4.067, 17.422], [1.892, 2.26, 18.55], [9.651, 8.963, 24.284], [0.9, 7.815, 24.706], [0.901, 10.258, 24.657], [10.497, 3.698, 16.912], [2.619, 5.176, 20.463], [8.479, 8.952, 20.237], [2.141, 5.342, 15.967], [7.869, 6.621, 21.094], [6.723, 9.811, 18.574], [0.923, 1.014, 21.183], [0.899, 5.008, 24.655], [2.651, 3.713, 24.281], [3.178, 6.733, 17.389], [4.181, 6.47, 21.043], [4.492, 1.098, 21.057], [7.9, 10.256, 24.657], [2.666, -0.075, 19.466], [4.964, 8.886, 20.547], [9.652, 4.967, 22.697], [6.327, 2.062, 19.318], [2.651, 10.216, 22.7], [6.151, 4.968, 22.699], [6.151, 2.242, 22.894], [7.864, 0.797, 21.134], [6.151, 3.714, 24.282], [7.9, 6.378, 23.181], [6.047, 5.054, 19.652], [0.606, 8.96, 20.432], [0.936, 6.351, 21.092], [2.651, 2.242, 22.892], [3.687, 9.78, 16.866], [4.4, 2.566, 24.708], [4.4, 1.127, 23.183], [6.005, 3.543, 20.786], [7.901, 7.815, 24.709], [2.649, 4.967, 22.698], [2.65, 8.963, 24.282], [3.886, 3.547, 20.643], [9.757, 10.271, 18.45], [0.899, 6.378, 23.181], [6.151, 8.964, 24.284], [0.899, 1.127, 23.182], [2.65, 7.494, 22.89], [4.4, 10.257, 24.658], [9.98, 7.749, 18.302], [2.488, 7.822, 19.072], [2.901, 8.889, 20.684], [4.977, 7.272, 18.23], [7.899, 1.128, 23.183], [4.4, 6.378, 23.181], [6.134, 0.069, 20.439], [4.216, 7.33, 15.693], [6.909, 2.431, 17.609], [1.279, 3.611, 20.824], [7.897, 3.47, 21.263], [5.542, 1.962, 16.744], [5.202, 9.882, 14.779], [8.294, 8.912, 18.179], [8.863, 5.618, 17.452], [2.296, 2.652, 15.632], [2.929, 8.786, 14.871], [9.592, 5.282, 19.431], [9.74, 2.119, 19.592], [5.612, 8.805, 16.698], [1.286, 3.964, 15.727], [0.323, 4.058, 14.194], [1.155, 0.355, 16.928], [9.614, 6.197, 15.272], [3.459, 2.984, 11.918], [2.806, 5.169, 18.535], [8.051, 8.99, 16.556], [8.105, 4.31, 14.265], [9.685, 5.309, 13.905], [8.369, 1.668, 17.124], [3.305, 1.309, 17.134]]}, "run_times": ["melt and quench of 2 cells with the learned potential PET-MAD, 64 runs (168 atoms): 2,280 to 5,525 s each on 4 vCPUs (AMD EPYC, Intel Xeon).", "r²SCAN relaxation, 128 runs (168 atoms): 89 to 735 s each on 16 vCPUs (AMD EPYC, Intel Xeon).", "HSE06 single point, 4 runs (168 atoms): 454 to 712 s each on 16 vCPUs (AMD EPYC)."]}